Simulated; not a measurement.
{"formula": "Na2SnTeO6", "space_group": "P2_1/c", "property": "relaxed structure and formation energy", "method": {"name": "r²SCAN", "program": "our DFT code", "known_error": "On oxides and halides in our tests, it missed measured formation enthalpies by 0.07 eV per atom and volumes by 1% on average. Its competing phases and elements may have used one too. Put on one zero, their energies agreed within 0.13 meV per atom in nine of ten, but about one magnetic run in fifty ended in another state."}, "notes": ["A learned potential took the relaxation's first steps, and DFT finished it. No distortion of lower symmetry was looked for, except any that an order of spins or orbitals brings, so the crystal may be unstable against one.", "The values with spin–orbit coupling rest on a further run, with no atom moved. All the others leave it out. In our tests on six compounds, our DFT code and VASP differed by 0.01 eV per atom on average in the coupling's effect on the formation energy.", "The hull is built from a list of measured and predicted phases of these elements, in the same method. Most of those were relaxed by a learned potential and then loosely by DFT, which in a few left the potential's cell as it was.", "A label such as O1 counts that element's sites, in the structure's order.", "The formation energy is relative to bcc Na, grey Sn, trigonal Te and O₂ molecules.", "A real form can lie above another if it is made at high pressure or temperature. DFT can also misrank two forms, as r²SCAN puts rutile above anatase, and hcp Co above bcc.", "The gap of an oxide of Zn, Cd, In or tetravalent Sn in r²SCAN is often half the real one."], "structure": {"cell": {"a": 5.405, "b": 5.483, "c": 9.41, "beta": 125.07}, "sites": [["Na", "4e", 0.2406, 0.0409, 0.7498], ["Sn", "2a", 0, 0, 0], ["Te", "2d", 0.5, 0, 0.5], ["O", "4e", 0.1664, 0.1966, 0.4547], ["O", "4e", 0.2601, 0.7131, 0.4526], ["O", "4e", 0.3487, 0.0251, 0.2589]], "relaxed_in": "r²SCAN", "before_relaxation": {"source": "a measured one from the Crystallography Open Database", "space_group": "P2_1/c", "cell": {"a": 5.404, "b": 5.462, "c": 9.398, "beta": 125.06}, "sites": [["Na", "4e", 0.2415, 0.0328, 0.75], ["Sn", "2a", 0, 0, 0], ["Te", "2d", 0.5, 0, 0.5], ["O", "4e", 0.1749, 0.2012, 0.4607], ["O", "4e", 0.2588, 0.7129, 0.4519], ["O", "4e", 0.3435, 0.024, 0.2583]]}}, "values": {"formation_energy_eV_per_atom": -1.639, "energy_above_hull_meV_per_atom": 43, "cohesive_energy_eV_per_atom": 4.11, "band_gap_eV": 2.07, "gap_is_direct": true, "least_direct_gap_eV": 2.07, "density_g_per_cm3": 5.65, "volume_Å3_per_atom": 11.41, "magnetic_order": "none", "formation_energy_with_spin_orbit_eV_per_atom": -1.629, "band_gap_with_spin_orbit_eV": 2.08, "least_direct_gap_with_spin_orbit_eV": 2.08, "dimensions_of_bonding": 3, "is_polar": false, "nearest_neighbours_Å": {"Te–O": 1.92, "Sn–O": 2.05, "Na–O": 2.3}, "neighbours": {"Na": "8 O at 2.30 to 2.71 Å [2 more O at 3.15 to 3.16 Å]", "Sn": "6 O (2 at 2.05 and 4 at 2.06 Å) [SnO₆ octahedron]", "Te": "6 O (4 at 1.92 and 2 at 1.93 Å) [TeO₆ octahedron]", "O1": "1 Te at 1.93 Å, 1 Sn at 2.05 Å (Te–O–Sn 151°) and 3 Na (1 at 2.32, 1 at 2.62 and 1 at 2.71 Å)", "O2": "1 Te at 1.92 Å, 1 Sn at 2.06 Å (Te–O–Sn 150°) and 3 Na (1 at 2.32, 1 at 2.62 and 1 at 2.71 Å)", "O3": "1 Te at 1.92 Å, 1 Sn at 2.06 Å and 2 Na at 2.30 and 2.44 Å"}, "shortest_distances_of_other_pairs_Å": {"Na–Sn": 3.17, "Na–Na": 3.78}, "lowest_mixture_of_other_formulas": [{"formula": "Na2TeO4", "space_group": "P4_122", "share_of_atoms": 0.7, "formation_energy_eV_per_atom": -1.558, "structure_is_by_analogy": true}, {"formula": "SnO2", "space_group": "P4_2/mnm", "share_of_atoms": 0.3, "formation_energy_eV_per_atom": -1.869, "structure_is_from": "the Materials Project"}], "energy_above_that_mixture_meV_per_atom": 12}, "measured": ["Measured at an unlisted temperature: a = 5.404 Å, b = 5.462 Å, c = 9.398 Å and β = 125.06° (Materials Research Society Symposia Proceedings 547, 139, 1999; COD 1521728). The relaxed volume is 0.5% larger. In the measured cell, the relaxed fractional coordinates put every atom within 0.06 Å of its measured place.", "Measured: volume 11.35 Å³/atom (diffraction)."], "notes_on_the_results": {"notes": ["Through its 8 O, Na shares faces with 1 Sn and 1 Te, edges with 4 Na, 2 Sn and 2 Te, and corners with 6 Na, 1 Sn and 1 Te. Through its 6 O, Sn shares faces with 2 Na, edges with 4 Na, and corners with 2 Na and 6 Te. Through its 6 O, Te shares faces with 2 Na, edges with 4 Na, and corners with 2 Na and 6 Sn.", "The crystal lies 43 meV per atom above another structure of this formula, one from our own calculations in space group R3. That structure has a formation energy of −1.682 eV per atom and 13.0 Å³ per atom, and is listed with 10 atoms in its primitive cell. On its own mesh of k-points, that structure's gap is 3.4 eV in r²SCAN.", "The relaxed crystal is itself among the listed phases, one from the Materials Project, and the Materials Project or the COD lists a sample in its space group.", "No moments survive from a start with parallel spins.", "The band gap is direct, at Γ."]}, "run_times": {"relaxation_and_ground_state": ["Our DFT code, r²SCAN single point, 3 runs (20 atoms): from 11 s (36 k-points) to 16 s (200 k-points) on 4 vCPUs, summing to 42 s.", "Our DFT code, r²SCAN relaxation (20 atoms, 36 k-points, 4 steps): 11 s on 4 vCPUs (Intel Xeon 6975P-C).", "Our DFT code, r²SCAN single point with band energies, 2 runs (20 atoms, 36 k-points): 10 s (bands at 5 k-points) and 36 s (bands at 96 k-points) on 4 vCPUs (Intel Xeon).", "Our DFT code, r²SCAN+SOC single point with band energies (20 atoms, 36 k-points, bands at 12 k-points): 24 s on 4 vCPUs (AMD EPYC 9R45).", "Together these used 8.2 vCPU-minutes."]}}